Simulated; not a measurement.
{"formula": "HoCd", "space_group": "Pm-3m", "property": "surface energy and work function", "of": {"face": "(1 1 1)", "terminations": ["Ho, with Cd at 1.07 Å beneath it as cut", "Cd, with Ho at 1.07 Å beneath it as cut"]}, "method": {"name": "r²SCAN on a slab", "program": "our DFT code", "known_error": "In our r²SCAN tests, work functions were 0.2 eV too low on average and up to 0.7 (37 faces of 16 crystals), and five elements' mean surface energies within 21% of measurement; compounds' are untested."}, "notes": ["The surface stress is rough: in our test on one face of a metal, it went from 0.8 to 1.9 N/m with the mesh and the thickness.", "The cut breaks 25.3 Ho–Cd (3.21 Å), 12.6 Cd–Cd (3.70 Å) and 12.6 Ho–Ho (3.70 Å) bonds per nm², for the two new faces together.", "The slab's two sides differ, so its energy and stress are their means, and any pair of numbers is in the order of the terminations.", "The slab is bare and stoichiometric. A learned potential (PET-OMat) chose its cut and starting positions, from which r²SCAN relaxed it, with its middle held. A reconstruction may have been missed, and no other thickness was tried.", "The remaining notes are on the crystal's structure and ground state.", "Ho is calculated as trivalent, with its 4f electrons held in the core, so their moment and levels are left out. Its PAW file is pslibrary's, regenerated with an added f projector that was set by agreement with VASP."], "values": {"mean_surface_energy_J_per_m2": 1.25, "work_function_eV": [2.66, 3.75], "mean_tensile_surface_stress_averaged_over_directions_N_per_m": 0.8, "outer_atoms_move_out_from_slab_middle_A": [{"Ho": -0.18}, {"Cd": -0.27}]}, "structure": {"cell": {"a": 3.702}, "sites": [["Ho", "1a", 0, 0, 0], ["Cd", "1b", 0.5, 0.5, 0.5]], "relaxed_in": "r²SCAN", "starting_structure": "a calculated one from the Materials Project", "slab": {"atoms": 14, "thickness_A": 15.0, "surface_cell": {"a": 5.23, "b": 5.23, "gamma": 60.0}}}, "ground_state": {"method": "r²SCAN", "program": "our DFT code", "energy_above_hull_meV_per_atom": 0, "magnetic_order_without_4f_moments": "none"}, "notes_on_the_results": {"notes": ["Another cut of this face gives 1.23 J/m²."]}, "run_times": {"this_property": ["The learned potential PET-OMat, first guess at the structure, which DFT may not use (2 atoms): 15 s on 4 vCPUs (Intel Xeon).", "The learned potential PET-OMat, screening and relaxations of candidate slabs, 3 runs (at most 112 atoms): from 17 s (1 face) to 34 s (7 faces) on 16 vCPUs, summing to 76 s.", "Our DFT code, r²SCAN relaxation in a fixed cell, 3 runs (cell with vacuum): from 16 s (14 atoms, 49 k-points, 4 steps) to 76 s (28 atoms, 28 k-points, 5 steps) on 16 vCPUs (Intel Xeon), summing to 1.9 min.", "Our DFT code, r²SCAN relaxation in a fixed cell (8 atoms, 100 k-points, cell with vacuum, 4 steps): 40 s on 4 vCPUs (Intel Xeon).", "Our DFT code, r²SCAN single point, 2 runs (cell with vacuum): 17 s (12 atoms, 165 k-points) and 52 s (28 atoms, 66 k-points) on 16 vCPUs (Intel Xeon).", "Our DFT code, r²SCAN single point, 6 runs: from 13 s (2 atoms, 4,050 k-points) to 77 s (4 atoms, 2,046 k-points) on 4 vCPUs (Intel Xeon), summing to 4.8 min.", "Together these used 92 vCPU-minutes.", "These runs were for 4 cuts of its faces together."]}}